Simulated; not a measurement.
{"material": "amorphous Zr₃₇La₃₆Hf₂₇ oxynitride with 30% N", "nominal_atomic_percent": {"Hf": 10.45, "La": 13.94, "N": 18.38, "O": 42.9, "Zr": 14.33}, "how_its_cells_were_made": "The learned potential PET-MAD-S 1.6 cooled 6 melts of about 99 atoms (starting temperature 4300 to 4500 K) at 95 to 99 K/ps, with its pressure corrected to DFT's, to 45% of their starting temperature, and then to 300 K in a few ps. VASP, in r²SCAN+rVV10 without spin, then relaxed each glass's atoms and volume at 0 K. Springs kept the hot anions from pairing. So fast a quench leaves more disorder than a real glass has, and the composition may really crystallise or unmix.", "cell": "Number 3 of 6. One cell's values scatter about the glass's.", "atoms_in_the_cell": {"Hf": 11, "La": 13, "N": 19, "O": 43, "Zr": 15}, "structure": {"method": "A learned potential's quench, last relaxed in r²SCAN+rVV10 by our DFT code.", "cubic_cell_side_angstrom": 11.393, "positions_angstrom": {"Hf": [[10.03, 9.4, 2.41], [9.21, 0.51, 10.71], [10.38, 5.05, 6.28], [6.68, 11.2, 1.0], [8.73, 1.9, 2.06], [6.12, 8.72, 6.87], [8.1, 5.91, 8.31], [3.53, 10.24, 1.26], [5.23, 2.52, 2.2], [0.66, 1.13, 1.8], [11.27, 4.32, 2.5]], "La": [[2.92, 3.25, 4.48], [8.83, 8.7, 10.78], [6.44, 3.49, 10.35], [7.38, 4.33, 4.8], [9.69, 8.41, 5.98], [7.64, 0.05, 4.97], [6.77, 8.37, 3.1], [4.75, 5.77, 2.31], [4.75, 7.41, 10.35], [8.22, 5.61, 1.28], [1.27, 6.93, 0.43], [2.37, 8.9, 7.52], [11.09, 3.54, 10.38]], "N": [[10.37, 10.47, 9.71], [3.5, 5.56, 11.18], [9.51, 3.24, 5.93], [4.19, 1.13, 8.52], [1.91, 0.11, 0.47], [4.17, 1.53, 5.74], [2.04, 2.87, 9.95], [2.91, 8.71, 0.15], [3.4, 6.54, 7.94], [9.24, 3.77, 2.65], [1.67, 11.2, 8.86], [11.32, 8.3, 3.92], [0.31, 6.73, 6.62], [5.43, 10.06, 2.12], [6.78, 1.25, 2.57], [10.39, 1.43, 0.71], [8.72, 6.12, 6.19], [9.49, 0.59, 6.53], [8.65, 10.6, 1.19]], "O": [[10.19, 4.91, 8.34], [5.62, 10.14, 5.25], [5.35, 4.47, 6.27], [3.41, 3.88, 2.26], [7.8, 9.6, 6.81], [7.85, 5.51, 10.31], [6.03, 7.22, 0.84], [1.07, 5.43, 9.73], [2.62, 10.83, 5.82], [6.98, 2.11, 6.05], [0.19, 9.87, 6.54], [1.0, 8.28, 9.42], [2.35, 8.22, 5.25], [0.67, 1.44, 6.58], [2.76, 10.13, 3.19], [5.56, 7.45, 5.41], [0.98, 3.2, 1.14], [4.78, 11.18, 11.0], [3.75, 1.28, 2.99], [7.36, 10.59, 10.28], [3.09, 5.65, 4.62], [0.64, 2.38, 3.53], [4.34, 2.34, 0.19], [6.55, 7.22, 8.22], [4.9, 9.57, 8.23], [8.85, 7.86, 1.7], [7.48, 3.98, 8.07], [1.26, 5.95, 2.53], [9.38, 1.02, 3.71], [0.08, 4.87, 4.53], [6.92, 6.04, 3.25], [2.74, 3.41, 7.08], [5.33, 3.7, 3.77], [7.67, 1.71, 0.06], [8.69, 9.43, 4.01], [10.68, 5.26, 0.72], [6.79, 1.45, 8.56], [9.82, 1.77, 9.13], [11.12, 8.93, 0.61], [4.75, 3.88, 8.89], [9.5, 7.48, 8.8], [6.18, 4.12, 1.21], [0.1, 10.93, 3.01]], "Zr": [[4.14, 11.25, 4.43], [11.01, 11.38, 7.87], [0.88, 10.04, 10.56], [2.63, 1.13, 7.12], [5.69, 11.23, 9.17], [5.32, 2.62, 7.21], [2.86, 3.75, 0.35], [11.37, 6.71, 8.6], [1.18, 6.7, 4.51], [4.29, 6.11, 6.15], [8.54, 2.24, 7.49], [10.6, 1.8, 5.13], [1.19, 9.82, 4.48], [2.97, 1.09, 10.24], [2.88, 4.61, 8.72]]}}, "density": {"method": "The volume that VASP's r²SCAN+rVV10 gave after the learned potential's quench.", "known_error": "It was 4% from the measured density (root mean square) in 45 oxide glasses and dense films.", "g_per_cm3": 6.84}, "thermal_conductivity": {"method": "Calculated by the harmonic theory of Allen and Feldman, in r²SCAN+rVV10 without spin, by our plane-wave PAW DFT code. That relaxed the cell's atoms again at its volume, to 0.003 eV/Å, and found its force constants by perturbation theory, at 500 eV and Γ. They were interpolated to 4×4×4 wavevectors, with the long-ranged forces of the Born charges. A mode's diffusivity sums its couplings to the others by the heat flux, and we gave that sum's delta function a Gaussian's standard deviation of 0.97 meV, which is four spacings of the lower half of the modes. The modes have Bose–Einstein statistics, and the structure is frozen at every temperature. Anharmonicity, the long free paths of sound waves, any electrons' heat and a film's interfaces are left out.", "known_error": "It usually reads low, and it failed its check on films. For about 55 bulk oxide glasses at room temperature, it gave a median 0.8 of the measured value, and 0.65 to 1.1 for eight in ten. About a quarter of those were measured as diffusivities, which we multiplied by our own heat capacities. For 19 oxide and nitride films the median was 0.8 too, but that range was 0.5 to 1.6, and it predicted the changes between one laboratory's films no better than assuming none. In–Zn and In–Ga–Zn oxides read 0.45 to 0.75, and no oxide of Hf or Zr could be checked. Other temperatures are nearly unchecked, and the cold values can be much lower still, as Si₃N₄'s was at 100 K.", "at_300_k_w_per_m_k": 0.791, "along_x_y_and_z_at_300_k_w_per_m_k": [0.775, 0.809, 0.79], "by_temperature_w_per_m_k": {"100 K": 0.414, "150 K": 0.562, "200 K": 0.667, "250 K": 0.74, "300 K": 0.791, "400 K": 0.853, "500 K": 0.886, "600 K": 0.906}}, "dielectric_response": {"method": "Perturbation theory in r²SCAN+rVV10 by our DFT code, on a shifted 2×2×2 mesh, with the ions' part from the harmonic modes at Γ. One soft mode can dominate that part in a cell.", "known_error": "These weren't themselves checked against measurements. In 356 oxide cells both constants were a median 2% above those of a method in VASP, whose static constant erred by about 25% against measured oxides. That one was 1.6 to 1.8 times too high for five of nine films with much La or Zr, and only 0.4 to 0.6 of the four highest measured constants, those of Nb₂O₅, SrTa₂O₆, LaLuO₃ and a bismuth borate.", "electronic_dielectric_constant": 5.31, "static_dielectric_constant": 26.8, "mean_born_charges_e": {"Hf": 4.64, "La": 4.21, "N": -3.28, "O": -2.71, "Zr": 4.86}}, "run_times": ["r²SCAN+rVV10 relaxation, perturbation theory with a field and Allen–Feldman sums in our DFT code (101 atoms): 880 s on 16 vCPUs (AMD EPYC)."]}